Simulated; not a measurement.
{"material": "Ba₀.₅Sr₀.₅Hf₀.₂₅Ge₀.₇₅O₃/K₀.₅Ag₀.₅TaO₃ on GdScO₃(001)", "family": "junctions of perovskite oxides", "design": {"substrate": "GdScO3", "face": "001", "first": "Ba0.5Sr0.5Hf0.25Ge0.75O3", "second": "K0.5Ag0.5TaO3"}, "junction": "Ba₀.₅Sr₀.₅Hf₀.₂₅Ge₀.₇₅O₃/K₀.₅Ag₀.₅TaO₃ on GdScO₃(001)", "structure": "perovskite", "substrate": "GdScO₃", "face": "(001)", "method": {"program": "dft", "version": "0.2.0 for most permittivities and relaxations of superlattices", "settings": "PAW at 520 eV. Each layer is relaxed in r²SCAN as a strained bulk crystal. Its band edges are those of a dielectric-dependent hybrid, which is PBE0 with its share of exact exchange set once to the inverse of the layer's electronic permittivity in r²SCAN. r²SCAN adds the shifts from a finer k-mesh and from spin–orbit coupling. The potentials at the atoms of an r²SCAN superlattice line up the two layers, whose middles are held while the interfaces relax, and the barriers are the mean of its two interfaces'."}, "check_against_measurements": {"summary": "The barrier for holes was compared with five measured junctions (Schafranek et al., 2011; Treske et al., 2015; Baniecki et al., 2017; Kim et al., 2019; Hoffmann et al., 2026), which are too few for a verdict. Two of the five are photoemission values that their authors think 0.3 and 0.4 eV too small, and two more junctions were left out since laboratories disagree. Its mean error was 0.58 eV in a value, more than the measured values' mean size of 0.34 eV, and 0.43 eV in a change between two junctions, which beats predicting no change (0.73 eV) only through one of the five. Two barriers calculated as 1.1 eV were measured as 0.16 and 0.30 eV, and one calculated as −0.54 eV as 0.15 eV. HSE06, which hadn't been chosen beforehand, did better on the same five, with 0.37 eV in a value and 0.16 eV in a change. The barrier for electrons did worse than predicting no change, with a mean error of 1.2 eV on six junctions, whose values were derived from valence offsets and gaps, or from tunnelling fits that their authors call underestimates (Kim et al., 2017 and 2019; Cho et al., 2021). Alloys and the gaps are unchecked.", "properties": {"barrier for holes": {"bar": "missed, with too few cases, an error in a change of 0.43 eV, against a bar of 0.35 and 0.73 for predicting no change, and an error in a value of 0.58 eV, against a bar of 0.17", "least_change_taken_as_resolved": "0.75 eV"}}, "failed": {"barrier for electrons": "an error in a change of 0.83 eV, against a bar of 0.13 and 0.27 for predicting no change"}}, "warnings": "An alloy is one small ordered cell, the interfaces are undoped, and the atoms don't vibrate. Whether a layer could be grown, or would relax its strain, separate or take another structure, is untested. Each bulk layer keeps a centre of inversion, so a ferroelectric is calculated unpolarised. The superlattice's free planes can polarise. In five junctions with a titanate, barring their moves in the plane changed the r²SCAN line-up by up to 0.05 eV. Relaxed in the DFT code's r²SCAN, eleven alloys' lattice constants lay from 0.1% below to 0.8% above the interpolated ones, so an alloy's strains can be out by that much. Two B cations in equal amounts are in rock-salt order, whose gap may be far from a random alloy's. The layers share an AO plane at one interface and a BO₂ plane at the other, and the barriers are the mean of the two. Those planes leave no charge even where the cations' valences differ, so any electron gas is left out.", "definitions": "The barrier for electrons is the second layer's conduction edge less the first's, and that for holes is the first's valence edge less the second's. Of the four methods, the last is the result, and the only one that the check against measurements speaks of. The substrate only sets the lattice in the plane. Strain is positive under tension, against a lattice that in an alloy is interpolated linearly between calculated ones.", "barriers_from_the_first_layer_into_the_second_eV": {"r²SCAN": {"electrons": -0.217, "holes": 0.36}, "HSE06": {"electrons": -0.182, "holes": 0.24}, "dielectric-dependent hybrid": {"electrons": -0.262, "holes": 0.006}, "that hybrid with spin–orbit coupling": {"electrons": -0.407, "holes": -0.003}}, "calculated_alignment": "between straddling and staggered, as one barrier is under 0.1 eV", "layers": [{"material": "Ba₀.₅Sr₀.₅Hf₀.₂₅Ge₀.₇₅O₃", "is_an_ordered_model_of_an_alloy": true, "strains_along_the_cell_vectors_in_the_plane_percent": [0.81, 0.81], "principal_strains_in_the_plane_percent": [0.81, 0.81], "strain_along_the_growth_percent": -0.52, "mean_bonds_A": {"Hf–O": 2.068, "Ge–O": 1.94}, "mean_B_O_B_angles_degrees": {"in the plane": 177.7, "across the plane": 180.0}, "electronic_permittivity_r2scan": 4.37, "share_of_exact_exchange": 0.229, "orbitals_of_the_edges_r2scan": {"valence": {"O 2p": 0.998}, "conduction": {"O 2s": 0.188, "O 2p": 0.214, "Hf 6s": 0.044, "Hf 5d": 0.005, "Ge 4s": 0.526, "Ba 6s": 0.01, "Sr 5s": 0.006}}, "gap_eV": {"r²SCAN": 2.415, "HSE06": 3.472, "dielectric-dependent hybrid": 3.991, "that hybrid with spin–orbit coupling": 3.992}, "structure_before_relaxing_A": {"symbols": ["O", "O", "O", "O", "O", "O", "O", "O", "O", "O", "O", "O", "Hf", "Ge", "Ge", "Ge", "Ba", "Sr", "Ba", "Sr"], "cell": [[5.601, 0.0, 0.0], [0.0, 5.601, 0.0], [0.0, 0.0, 7.819064]], "positions": [[1.260225, 1.540275, -0.195486], [4.060725, 1.260225, 0.195486], [1.540275, 4.340775, -0.195486], [4.340775, 4.060725, 0.195486], [0.280037, 0.0, 1.954766], [2.520463, 2.8005, 1.954766], [1.260225, 1.540275, 4.105018], [4.060725, 1.260225, 3.714046], [1.540275, 4.340775, 4.105018], [4.340775, 4.060725, 3.714046], [-0.280037, 0.0, 5.864298], [3.080537, 2.8005, 5.864298], [0.0, 0.0, 0.0], [2.8005, 2.8005, 0.0], [0.0, 0.0, 3.909532], [2.8005, 2.8005, 3.909532], [2.8005, 0.0, 1.954766], [0.0, 2.8005, 1.954766], [2.8005, 0.0, 5.864298], [0.0, 2.8005, 5.864298]]}, "structure_after_relaxing_A": {"symbols": ["O", "O", "O", "O", "O", "O", "O", "O", "O", "O", "O", "O", "Hf", "Ge", "Ge", "Ge", "Ba", "Sr", "Ba", "Sr"], "cell": [[5.601, 0.0, 0.0], [0.0, 5.601, 0.0], [1.2e-05, 3e-06, 7.816402]], "positions": [[1.445151, 1.485759, 7.816403], [4.155915, 1.485815, -1.3e-05], [1.445097, 4.115188, 7.816415], [4.155861, 4.115244, -1e-06], [4e-06, 9e-06, 2.060025], [2.800538, 2.800511, 2.015147], [1.363915, 1.434605, 3.908188], [4.237179, 1.43456, 3.908223], [1.363834, 4.166443, 3.908179], [4.237097, 4.166398, 3.908214], [5.601008, -6e-06, 5.756377], [2.800474, 2.800493, 5.801255], [-0.0, 0.0, -0.0], [2.8005, 2.8005, -0.0], [6e-06, 2e-06, 3.908201], [2.800506, 2.800502, 3.908201], [2.800505, -9e-06, 2.017118], [9e-06, 2.800504, 2.046991], [2.800507, 1.2e-05, 5.799283], [3e-06, 2.8005, 5.769411]]}}, {"material": "K₀.₅Ag₀.₅TaO₃", "is_an_ordered_model_of_an_alloy": true, "strains_along_the_cell_vectors_in_the_plane_percent": [0.05, 0.05], "principal_strains_in_the_plane_percent": [0.05, 0.05], "strain_along_the_growth_percent": 0.52, "mean_bonds_A": {"Ta–O": 1.983}, "mean_B_O_B_angles_degrees": {"in the plane": 179.9, "across the plane": 179.9}, "electronic_permittivity_r2scan": 5.31, "share_of_exact_exchange": 0.188, "orbitals_of_the_edges_r2scan": {"valence": {"O 2p": 0.821, "Ag 4d": 0.177}, "conduction": {"Ta 5d": 1.0}}, "gap_eV": {"r²SCAN": 2.558, "HSE06": 3.529, "dielectric-dependent hybrid": 3.735, "that hybrid with spin–orbit coupling": 3.583}, "structure_before_relaxing_A": {"symbols": ["O", "O", "O", "O", "O", "O", "O", "O", "O", "O", "O", "O", "Ta", "Ta", "Ta", "Ta", "K", "Ag", "K", "Ag"], "cell": [[5.601, 0.0, 0.0], [0.0, 5.601, 0.0], [0.0, 0.0, 7.914455]], "positions": [[1.260225, 1.540275, -0.197856], [4.060725, 1.260225, 0.197856], [1.540275, 4.340775, -0.197856], [4.340775, 4.060725, 0.197856], [0.280058, 0.0, 1.978614], [2.520442, 2.8005, 1.978614], [1.260225, 1.540275, 4.155083], [4.060725, 1.260225, 3.759372], [1.540275, 4.340775, 4.155083], [4.340775, 4.060725, 3.759372], [-0.280058, 0.0, 5.935842], [3.080558, 2.8005, 5.935842], [0.0, 0.0, 0.0], [2.8005, 2.8005, 0.0], [0.0, 0.0, 3.957228], [2.8005, 2.8005, 3.957228], [2.8005, 0.0, 1.978614], [0.0, 2.8005, 1.978614], [2.8005, 0.0, 5.935842], [0.0, 2.8005, 5.935842]]}, "structure_after_relaxing_A": {"symbols": ["O", "O", "O", "O", "O", "O", "O", "O", "O", "O", "O", "O", "Ta", "Ta", "Ta", "Ta", "K", "Ag", "K", "Ag"], "cell": [[5.601, 0.0, 0.0], [0.0, 5.601, 0.0], [0.0, 0.0, 7.958076]], "positions": [[1.402064, 1.398434, 7.956549], [4.199689, 1.399186, 7.2e-05], [1.401311, 4.201814, 7.958004], [4.198936, 4.202566, 0.001527], [0.000894, 0.001165, 1.989519], [2.799331, 2.799561, 1.989519], [1.402064, 1.398434, 3.980565], [4.199689, 1.399186, 3.978966], [1.401311, 4.201814, 3.979109], [4.198936, 4.202566, 3.977511], [5.600106, -0.001165, 5.968557], [2.801669, 2.801439, 5.968557], [-0.0, -0.0, -0.0], [2.8005, 2.8005, -0.0], [-0.0, -0.0, 3.979038], [2.8005, 2.8005, 3.979038], [2.800539, -1.2e-05, 1.989519], [-5.5e-05, 2.800503, 1.989519], [2.800461, 1.2e-05, 5.968557], [5.5e-05, 2.800497, 5.968557]]}}], "superlattice": {"thicknesses_A": {"Ba₀.₅Sr₀.₅Hf₀.₂₅Ge₀.₇₅O₃": 21.5, "K₀.₅Ag₀.₅TaO₃": 25.9}, "atoms_held": [1, 3, 6, 8, 11, 14, 17, 20, 23, 26, 29, 31, 34, 36, 39, 42, 45, 48, 51, 53, 56, 59, 63, 66, 70, 73, 76, 79, 82, 85, 89, 92, 95, 98, 102, 105, 108, 111, 115, 118], "structure_before_relaxing_A": {"symbols": ["O", "O", "O", "O", "O", "O", "O", "O", "O", "O", "O", "O", "O", "O", "O", "O", "O", "O", "O", "O", "O", "O", "O", "O", "O", "O", "O", "O", "O", "O", "O", "O", "O", "Hf", "Hf", "Hf", "Ge", "Ge", "Ge", "Ge", "Ge", "Ge", "Ge", "Ge", "Ba", "Ba", "Ba", "Sr", "Sr", "Sr", "Ba", "Ba", "Sr", "Sr", "Sr", "O", "O", "O", "O", "O", "O", "O", "O", "O", "O", "O", "O", "O", "O", "O", "O", "O", "O", "O", "O", "O", "O", "O", "O", "O", "O", "O", "O", "O", "O", "O", "O", "O", "O", "O", "O", "O", "O", "O", "Ta", "Ta", "Ta", "Ta", "Ta", "Ta", "Ta", "Ta", "Ta", "Ta", "Ta", "Ta", "Ta", "K", "K", "K", "Ag", "Ag", "Ag", "K", "K", "K", "K", "Ag", "Ag", "Ag"], "cell": [[5.601, 0.0, 0.0], [0.0, 5.601, 0.0], [3.3e-05, 8e-06, 47.358852]], "positions": [[1.445139, 1.485756, 1e-06], [1.445151, 1.485759, 7.816403], [1.445163, 1.485762, 15.632805], [4.155927, 1.485818, 7.816389], [4.155939, 1.485821, 15.632791], [1.445085, 4.115185, 1.3e-05], [1.445097, 4.115188, 7.816415], [1.445109, 4.115191, 15.632817], [4.155873, 4.115247, 7.816401], [4.155885, 4.11525, 15.632803], [4e-06, 9e-06, 2.060025], [1.6e-05, 1.2e-05, 9.876427], [2.8e-05, 1.5e-05, 17.692829], [2.800538, 2.800511, 2.015147], [2.80055, 2.800514, 9.831549], [2.800562, 2.800517, 17.647951], [1.363915, 1.434605, 3.908188], [1.363927, 1.434608, 11.72459], [1.363939, 1.434611, 19.540992], [4.237179, 1.43456, 3.908223], [4.237191, 1.434563, 11.724625], [4.237203, 1.434566, 19.541027], [1.363834, 4.166443, 3.908179], [1.363846, 4.166446, 11.724581], [1.363858, 4.166449, 19.540983], [4.237097, 4.166398, 3.908214], [4.237109, 4.166401, 11.724616], [4.237121, 4.166404, 19.541018], [8e-06, 5.600994, 5.756377], [2e-05, 5.600997, 13.572779], [2.800474, 2.800493, 5.801255], [2.800486, 2.800496, 13.617657], [2.800498, 2.800499, 21.434059], [-0.0, -0.0, 0.0], [1.2e-05, 3e-06, 7.816402], [2.4e-05, 6e-06, 15.632804], [2.800512, 2.800503, 7.816402], [2.800524, 2.800506, 15.632804], [6e-06, 2e-06, 3.908201], [1.8e-05, 5e-06, 11.724603], [3e-05, 8e-06, 19.541005], [2.800506, 2.800502, 3.908201], [2.800518, 2.800505, 11.724603], [2.80053, 2.800508, 19.541005], [2.800505, 5.600991, 2.017118], [2.800517, 5.600994, 9.83352], [2.800529, 5.600997, 17.649922], [9e-06, 2.800504, 2.046991], [2.1e-05, 2.800507, 9.863393], [3.3e-05, 2.80051, 17.679795], [2.800507, 1.2e-05, 5.799283], [2.800519, 1.5e-05, 13.615685], [5.601003, 2.8005, 5.769411], [1.5e-05, 2.800503, 13.585813], [2.7e-05, 2.800506, 21.402215], [1.402097, 1.398442, 23.483098], [1.402097, 1.398442, 31.441174], [1.402097, 1.398442, 39.39925], [4.199722, 1.399194, 23.484697], [4.199722, 1.399194, 31.442773], [4.199722, 1.399194, 39.400849], [4.199689, 1.399186, 7.2e-05], [1.401344, 4.201822, 23.484553], [1.401344, 4.201822, 31.442629], [1.401344, 4.201822, 39.400705], [4.198969, 4.202574, 23.486152], [4.198969, 4.202574, 31.444228], [4.198969, 4.202574, 39.402304], [4.198936, 4.202566, 0.001527], [0.000927, 0.001173, 25.474144], [0.000927, 0.001173, 33.43222], [0.000927, 0.001173, 41.390296], [2.799364, 2.799569, 25.474144], [2.799364, 2.799569, 33.43222], [2.799364, 2.799569, 41.390296], [1.402097, 1.398442, 27.46519], [1.402097, 1.398442, 35.423266], [1.402097, 1.398442, 43.381342], [4.199722, 1.399194, 27.463591], [4.199722, 1.399194, 35.421667], [4.199722, 1.399194, 43.379743], [1.401344, 4.201822, 27.463734], [1.401344, 4.201822, 35.42181], [1.401344, 4.201822, 43.379886], [4.198969, 4.202574, 27.462136], [4.198969, 4.202574, 35.420212], [4.198969, 4.202574, 43.378288], [5.600139, 5.599843, 21.495106], [5.600139, 5.599843, 29.453182], [5.600139, 5.599843, 37.411258], [5.600139, 5.599843, 45.369334], [2.801702, 2.801447, 29.453182], [2.801702, 2.801447, 37.411258], [2.801702, 2.801447, 45.369334], [3.3e-05, 8e-06, 23.484625], [3.3e-05, 8e-06, 31.442701], [3.3e-05, 8e-06, 39.400777], [2.800533, 2.800508, 23.484625], [2.800533, 2.800508, 31.442701], [2.800533, 2.800508, 39.400777], [2.8005, 2.8005, 0.0], [3.3e-05, 8e-06, 27.463663], [3.3e-05, 8e-06, 35.421739], [3.3e-05, 8e-06, 43.379815], [2.800533, 2.800508, 27.463663], [2.800533, 2.800508, 35.421739], [2.800533, 2.800508, 43.379815], [2.800572, 5.600996, 25.474144], [2.800572, 5.600996, 33.43222], [2.800572, 5.600996, 41.390296], [5.600978, 2.800511, 25.474144], [5.600978, 2.800511, 33.43222], [5.600978, 2.800511, 41.390296], [2.800494, 2e-05, 21.495106], [2.800494, 2e-05, 29.453182], [2.800494, 2e-05, 37.411258], [2.800494, 2e-05, 45.369334], [8.8e-05, 2.800505, 29.453182], [8.8e-05, 2.800505, 37.411258], [8.8e-05, 2.800505, 45.369334]]}, "structure_after_relaxing_A": {"symbols": ["O", "O", "O", "O", "O", "O", "O", "O", "O", "O", "O", "O", "O", "O", "O", "O", "O", "O", "O", "O", "O", "O", "O", "O", "O", "O", "O", "O", "O", "O", "O", "O", "O", "Hf", "Hf", "Hf", "Ge", "Ge", "Ge", "Ge", "Ge", "Ge", "Ge", "Ge", "Ba", "Ba", "Ba", "Sr", "Sr", "Sr", "Ba", "Ba", "Sr", "Sr", "Sr", "O", "O", "O", "O", "O", "O", "O", "O", "O", "O", "O", "O", "O", "O", "O", "O", "O", "O", "O", "O", "O", "O", "O", "O", "O", "O", "O", "O", "O", "O", "O", "O", "O", "O", "O", "O", "O", "O", "O", "Ta", "Ta", "Ta", "Ta", "Ta", "Ta", "Ta", "Ta", "Ta", "Ta", "Ta", "Ta", "Ta", "K", "K", "K", "Ag", "Ag", "Ag", "K", "K", "K", "K", "Ag", "Ag", "Ag"], "cell": [[5.601, 0.0, 0.0], [0.0, 5.601, 0.0], [3.3e-05, 8e-06, 47.358852]], "positions": [[1.271651, 1.592193, 0.095487], [1.445151, 1.485759, 7.816403], [1.446807, 1.485636, 15.646674], [4.155927, 1.485818, 7.816389], [4.154024, 1.485386, 15.6466], [1.575323, 4.310544, 0.066593], [1.445097, 4.115188, 7.816415], [1.447064, 4.115915, 15.646693], [4.155873, 4.115247, 7.816401], [4.15426, 4.11567, 15.646586], [0.000478, 8.4e-05, 2.09513], [1.6e-05, 1.2e-05, 9.876427], [7e-06, 0.000453, 17.722924], [2.801395, 2.800586, 2.066551], [2.80055, 2.800514, 9.831549], [2.800761, 2.80078, 17.672252], [1.376611, 1.434363, 3.942868], [1.363927, 1.434608, 11.72459], [1.352412, 1.44816, 19.57854], [4.241704, 1.450423, 3.945359], [4.237191, 1.434563, 11.724625], [4.248713, 1.448204, 19.578527], [1.359912, 4.150375, 3.945389], [1.363846, 4.166446, 11.724581], [1.352179, 4.153268, 19.578508], [4.225067, 4.16707, 3.943031], [4.237109, 4.166401, 11.724616], [4.248776, 4.153544, 19.578498], [0.000199, 5.601221, 5.764442], [2e-05, 5.600997, 13.572779], [2.800913, 2.800544, 5.833152], [2.800486, 2.800496, 13.617657], [2.800762, 2.800733, 21.471789], [-0.000576, -0.00065, -0.037051], [1.2e-05, 3e-06, 7.816402], [0.000121, 8e-06, 15.65347], [2.800512, 2.800503, 7.816402], [2.800538, 2.800498, 15.64081], [-0.000616, -0.00028, 3.924124], [1.8e-05, 5e-06, 11.724603], [-0.000125, -0.000675, 19.591025], [2.799802, 2.800648, 3.95731], [2.800518, 2.800505, 11.724603], [2.800415, 2.799992, 19.550437], [2.799893, 5.601452, 2.086095], [2.800517, 5.600994, 9.83352], [2.800324, 5.600838, 17.711208], [-0.001397, 2.800043, 2.121465], [2.1e-05, 2.800507, 9.863393], [-0.000192, 2.800059, 17.694704], [2.800358, 9.5e-05, 5.82421], [2.800519, 1.5e-05, 13.615685], [5.600592, 2.800348, 5.802692], [1.5e-05, 2.800503, 13.585813], [-0.000367, 2.800514, 21.328738], [1.385804, 1.414008, 23.436398], [1.402097, 1.398442, 31.441174], [1.401478, 1.401151, 39.38854], [4.216242, 1.414444, 23.436745], [4.199722, 1.399194, 31.442773], [4.19756, 1.398911, 39.389293], [4.02767, 1.291677, 0.066317], [1.384977, 4.185038, 23.436592], [1.401344, 4.201822, 31.442629], [1.403497, 4.201959, 39.389982], [4.216964, 4.184703, 23.436864], [4.198969, 4.202574, 31.444228], [4.199455, 4.200308, 39.390798], [4.330152, 4.009166, 0.095908], [0.000528, -0.000285, 25.44474], [0.000927, 0.001173, 33.43222], [0.000655, 0.001146, 41.364137], [2.800466, 2.800058, 25.443943], [2.799364, 2.799569, 33.43222], [2.800975, 2.799487, 41.374298], [1.402101, 1.397595, 27.44354], [1.402097, 1.398442, 35.423266], [1.419639, 1.388239, 43.352573], [4.199078, 1.397345, 27.442819], [4.199722, 1.399194, 35.421667], [4.210406, 1.416277, 43.349084], [1.402279, 4.203112, 27.443046], [1.401344, 4.201822, 35.42181], [1.392016, 4.185534, 43.347491], [4.199516, 4.202747, 27.442322], [4.198969, 4.202574, 35.420212], [4.182371, 4.21261, 43.351284], [5.600927, 5.601016, 21.47848], [5.600524, 5.600047, 29.441102], [5.600139, 5.599843, 37.411258], [5.601825, 5.600201, 45.298876], [2.801576, 2.800854, 29.440572], [2.801702, 2.801447, 37.411258], [2.80084, 2.801359, 45.362419], [-0.000317, 0.000525, 23.451261], [3.3e-05, 8e-06, 31.442701], [0.000567, -0.000122, 39.396307], [2.800088, 2.800871, 23.433368], [2.800533, 2.800508, 31.442701], [2.801264, 2.800438, 39.388093], [2.799978, 2.800692, -0.042763], [-2e-06, 5.2e-05, 27.44795], [3.3e-05, 8e-06, 35.421739], [-0.001682, -0.000598, 43.360057], [2.800575, 2.800582, 27.439128], [2.800533, 2.800508, 35.421739], [2.798705, 2.800084, 43.341905], [2.800505, 5.600849, 25.440553], [2.800572, 5.600996, 33.43222], [2.800034, 5.6011, 41.369883], [5.601173, 2.800812, 25.480903], [5.600978, 2.800511, 33.43222], [5.600493, 2.800475, 41.37858], [2.800455, -0.000423, 21.396522], [2.800524, 6.2e-05, 29.442125], [2.800494, 2e-05, 37.411258], [2.800685, -5.2e-05, 45.327049], [0.000165, 2.800613, 29.448654], [8.8e-05, 2.800505, 37.411258], [0.000469, 2.797739, 45.37948]]}}, "run_times": ["r²SCAN relaxation of a strained layer in the DFT code, 4 runs (20 atoms): 55 to 85 s each on 16 vCPUs (Intel Xeon).", "r²SCAN bands and permittivity of a strained layer in the DFT code, 2 runs (20 atoms): 97 to 107 s each on 16 vCPUs (Intel Xeon).", "r²SCAN, HSE06, dielectric-dependent hybrid and spin–orbit levels of a strained layer in the DFT code, 2 runs (20 atoms): 133 to 222 s each on 16 vCPUs (Intel Xeon).", "r²SCAN relaxation of the superlattice (120 atoms): 395 s on 16 vCPUs (Intel Xeon)."]}